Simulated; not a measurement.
{"material": "amorphous Be₀.₆Hf₀.₄O₁.₄ on GaN", "family": "amorphous insulators on GaN and silicon carbide", "design": {"channel": "GaN", "host": "Be", "guest": "Hf", "share": 0.4, "nitrogen": 0}, "what": "one periodic stack of amorphous Be₀.₆Hf₀.₄O₁.₄ and GaN(0001), with two interfaces", "formula": "Be32Ga120Hf21H18N120O83", "method": "Quenched from the melt with the learned potential PET-MAD, and partly relaxed in r²SCAN with the channel's inner planes held. The barriers use this stack's line-up, HSE06 edges for the channel, and dielectric-dependent PBE0 edges for the vibrating glass. The channel is two mirrored halves, whose backs are capped with hydrogen and face each other across a gap.", "check_against_measurements": {"summary": "Barriers for holes were compared with 18 photoemission values from three groups, mostly of simple oxides on GaN. A change of insulator within one group's values was 0.63 eV off, against 1.03 eV for predicting no change, but among the metal oxides alone it was hardly better than predicting no change. Barriers for electrons failed the same check (1.6 eV off, no better than no change), and oxynitrides, the interface's own dipole and the other properties are unchecked.", "properties": {"barrier for holes": {"bar": "missed, with an error in a change of 0.63 eV, where 0.5 was allowed and predicting no change gives 1.03", "least_change_taken_as_resolved": "0.65 eV"}}, "failed": {"barrier for electrons": "an error in a change of 1.63 eV, against a bar of 0.50 and 1.60 for predicting no change"}}, "known_limit": "Against 12 measured cases on GaN and SiC, ten of this method's conduction edges were within about 0.8 eV, as often high as low. MgO's was about 3 eV too low, and that of an oxide of Al and Ti 1.5 eV too high. So a change in the barrier for electrons between insulators was no better than predicting none.", "caveats": ["By our own rule, a cell is partly crystallised if its cations' strongest Bragg peak is over half a perfect crystal's. Glassy ones have 0.15 to 0.4 of it, and some lie between.", "The hybrid's gaps of these glasses can miss those of real films by about 2 eV either way. Silica's is 9.9 eV against a measured 8.9 (Afanas'ev and Stesmans, 2000), and MgO's barriers on GaN are 2.3 eV for holes and 0.1 for electrons, against a measured 1.2 and 2.8 (Supardan and colleagues, 2019)."], "quench_ps": 13.8, "partly_crystallised": false, "strongest_bragg_peak_of_the_cations": 0.159, "barriers_ev": {"electrons": 2.162, "holes": 1.637}, "r2scan_gap_at_one_k_point_ev": 2.354, "largest_force_left_ev_angstrom": 0.056, "structure_from_learned_potential": {"lattice_angstrom": [[9.567, 5.524, 0.0], [-9.567, 5.524, 0.0], [0.0, 0.0, 45.081]], "sites_fractional": [["Ga", 0.0027, 0.503, 0.622], ["Ga", 0.1663, 0.8383, 0.6251], ["Ga", 0.997, 0.9955, 0.6204], ["Ga", 0.1682, 0.3301, 0.6227], ["Ga", 0.3384, 0.6753, 0.6237], ["Ga", 0.3342, 0.1664, 0.6238], ["Ga", 0.4972, 0.5, 0.6251], ["Ga", 0.6673, 0.8361, 0.6192], ["Ga", 0.5034, 0.0032, 0.6186], ["Ga", 0.6701, 0.3289, 0.6256], ["Ga", 0.8312, 0.6653, 0.6214], ["Ga", 0.8377, 0.1673, 0.6214], ["N", 0.1695, 0.6725, 0.6099], ["N", 0.3324, 0.0005, 0.6087], ["N", 0.1676, 0.1633, 0.6076], ["N", 0.3321, 0.5036, 0.6096], ["N", 0.4999, 0.8343, 0.6061], ["N", 0.5039, 0.3339, 0.6106], ["N", 0.6629, 0.6637, 0.6085], ["N", 0.8342, 0.0019, 0.6063], ["N", 0.673, 0.1701, 0.6072], ["N", 0.8315, 0.4972, 0.609], ["N", 0.9998, 0.8302, 0.6076], ["N", 0.0051, 0.3372, 0.6082], ["Ga", 0.1676, 0.6682, 0.5657], ["Ga", 0.3319, 1.0, 0.5651], ["Ga", 0.1673, 0.1664, 0.5647], ["Ga", 0.3334, 0.5009, 0.5657], ["Ga", 0.4994, 0.8327, 0.5638], ["Ga", 0.501, 0.3335, 0.5662], ["Ga", 0.6656, 0.6652, 0.5649], ["Ga", 0.8336, 0.0007, 0.5638], ["Ga", 0.6683, 0.1683, 0.5644], ["Ga", 0.8324, 0.4987, 0.5653], ["Ga", 0.0005, 0.8328, 0.5647], ["Ga", 0.0013, 0.3341, 0.5649], ["N", 0.0, 0.5, 0.5506], ["N", 0.1667, 0.8333, 0.5506], ["N", 0.0, 0.0, 0.5506], ["N", 0.1667, 0.3333, 0.5506], ["N", 0.3333, 0.6667, 0.5506], ["N", 0.3333, 0.1667, 0.5506], ["N", 0.5, 0.5, 0.5506], ["N", 0.6667, 0.8333, 0.5506], ["N", 0.5, 0.0, 0.5506], ["N", 0.6667, 0.3333, 0.5506], ["N", 0.8333, 0.6667, 0.5506], ["N", 0.8333, 0.1667, 0.5506], ["Ga", 0.0, 0.5, 0.5072], ["Ga", 0.1667, 0.8333, 0.5072], ["Ga", 0.0, 0.0, 0.5072], ["Ga", 0.1667, 0.3333, 0.5072], ["Ga", 0.3333, 0.6667, 0.5072], ["Ga", 0.3333, 0.1667, 0.5072], ["Ga", 0.5, 0.5, 0.5072], ["Ga", 0.6667, 0.8333, 0.5072], ["Ga", 0.5, 0.0, 0.5072], ["Ga", 0.6667, 0.3333, 0.5072], ["Ga", 0.8333, 0.6667, 0.5072], ["Ga", 0.8333, 0.1667, 0.5072], ["N", 0.1667, 0.6667, 0.493], ["N", 0.3333, 1.0, 0.493], ["N", 0.1667, 0.1667, 0.493], ["N", 0.3333, 0.5, 0.493], ["N", 0.5, 0.8333, 0.493], ["N", 0.5, 0.3333, 0.493], ["N", 0.6667, 0.6667, 0.493], ["N", 0.8333, 1.0, 0.493], ["N", 0.6667, 0.1667, 0.493], ["N", 0.8333, 0.5, 0.493], ["N", 0.0, 0.8333, 0.493], ["N", 1.0, 0.3333, 0.493], ["Ga", 0.1667, 0.6667, 0.4495], ["Ga", 0.3333, 1.0, 0.4495], ["Ga", 0.1667, 0.1667, 0.4495], ["Ga", 0.3333, 0.5, 0.4495], ["Ga", 0.5, 0.8333, 0.4495], ["Ga", 0.5, 0.3333, 0.4495], ["Ga", 0.6667, 0.6667, 0.4495], ["Ga", 0.8333, 1.0, 0.4495], ["Ga", 0.6667, 0.1667, 0.4495], ["Ga", 0.8333, 0.5, 0.4495], ["Ga", 0.0, 0.8333, 0.4495], ["Ga", 1.0, 0.3333, 0.4495], ["N", 0.0, 0.5, 0.4354], ["N", 0.1667, 0.8333, 0.4354], ["N", 0.0, 0.0, 0.4354], ["N", 0.1667, 0.3333, 0.4354], ["N", 0.3333, 0.6667, 0.4354], ["N", 0.3333, 0.1667, 0.4354], ["N", 0.5, 0.5, 0.4354], ["N", 0.6667, 0.8333, 0.4354], ["N", 0.5, 0.0, 0.4354], ["N", 0.6667, 0.3333, 0.4354], ["N", 0.8333, 0.6667, 0.4354], ["N", 0.8333, 0.1667, 0.4354], ["Ga", 0.0, 0.5, 0.3919], ["Ga", 0.1667, 0.8333, 0.3919], ["Ga", 0.0, 0.0, 0.3919], ["Ga", 0.1667, 0.3333, 0.3919], ["Ga", 0.3333, 0.6667, 0.3919], ["Ga", 0.3333, 0.1667, 0.3919], ["Ga", 0.5, 0.5, 0.3919], ["Ga", 0.6667, 0.8333, 0.3919], ["Ga", 0.5, 0.0, 0.3919], ["Ga", 0.6667, 0.3333, 0.3919], ["Ga", 0.8333, 0.6667, 0.3919], ["Ga", 0.8333, 0.1667, 0.3919], ["N", 0.1667, 0.6667, 0.3777], ["N", 0.3333, 1.0, 0.3777], ["N", 0.1667, 0.1667, 0.3777], ["N", 0.3333, 0.5, 0.3777], ["N", 0.5, 0.8333, 0.3777], ["N", 0.5, 0.3333, 0.3777], ["N", 0.6667, 0.6667, 0.3777], ["N", 0.8333, 1.0, 0.3777], ["N", 0.6667, 0.1667, 0.3777], ["N", 0.8333, 0.5, 0.3777], ["N", 0.0, 0.8333, 0.3777], ["N", 1.0, 0.3333, 0.3777], ["H", 0.3333, 1.0, 0.3551], ["H", 0.1667, 0.1667, 0.3551], ["H", 0.3333, 0.5, 0.3551], ["H", 0.5, 0.8333, 0.3551], ["H", 0.6667, 0.6667, 0.3551], ["H", 0.6667, 0.1667, 0.3551], ["H", 0.8333, 0.5, 0.3551], ["H", 0.0, 0.8333, 0.3551], ["H", 1.0, 0.3333, 0.3551], ["Ga", 0.9979, 0.5012, 0.0028], ["Ga", 0.1606, 0.8332, 0.0], ["Ga", 0.9973, 0.998, 0.002], ["Ga", 0.1677, 0.3328, 0.9993], ["Ga", 0.327, 0.6685, 0.0005], ["Ga", 0.3342, 0.1677, 0.9989], ["Ga", 0.4958, 0.4965, 0.9981], ["Ga", 0.6692, 0.8387, 0.999], ["Ga", 0.5008, 0.9988, 0.0002], ["Ga", 0.6659, 0.3349, 0.0007], ["Ga", 0.8299, 0.6642, 0.0012], ["Ga", 0.8356, 0.1669, 0.0009], ["N", 0.1632, 0.67, 0.0157], ["N", 0.3321, 0.9995, 0.013], ["N", 0.1673, 0.1664, 0.0136], ["N", 0.3336, 0.5029, 0.0134], ["N", 0.4986, 0.8317, 0.0136], ["N", 0.4978, 0.3335, 0.0146], ["N", 0.6622, 0.6666, 0.0124], ["N", 0.8325, 0.9999, 0.0159], ["N", 0.6672, 0.1672, 0.0139], ["N", 0.8301, 0.4985, 0.0157], ["N", 0.9959, 0.8303, 0.0152], ["N", 0.0029, 0.3352, 0.0144], ["Ga", 0.1666, 0.6676, 0.0583], ["Ga", 0.3332, 0.0001, 0.057], ["Ga", 0.1673, 0.1671, 0.0573], ["Ga", 0.3339, 0.5005, 0.057], ["Ga", 0.5002, 0.833, 0.0572], ["Ga", 0.4996, 0.3336, 0.0575], ["Ga", 0.6655, 0.6666, 0.0568], ["Ga", 0.8329, 0.9997, 0.0582], ["Ga", 0.6671, 0.1669, 0.0574], ["Ga", 0.8327, 0.4997, 0.0583], ["Ga", 0.9997, 0.8326, 0.0581], ["Ga", 0.0008, 0.3333, 0.0577], ["N", 0.0, 0.5, 0.0718], ["N", 0.1667, 0.8333, 0.0718], ["N", 0.0, 0.0, 0.0718], ["N", 0.1667, 0.3333, 0.0718], ["N", 0.3333, 0.6667, 0.0718], ["N", 0.3333, 0.1667, 0.0718], ["N", 0.5, 0.5, 0.0718], ["N", 0.6667, 0.8333, 0.0718], ["N", 0.5, 0.0, 0.0718], ["N", 0.6667, 0.3333, 0.0718], ["N", 0.8333, 0.6667, 0.0718], ["N", 0.8333, 0.1667, 0.0718], ["Ga", 0.0, 0.5, 0.1152], ["Ga", 0.1667, 0.8333, 0.1152], ["Ga", 0.0, 0.0, 0.1152], ["Ga", 0.1667, 0.3333, 0.1152], ["Ga", 0.3333, 0.6667, 0.1152], ["Ga", 0.3333, 0.1667, 0.1152], ["Ga", 0.5, 0.5, 0.1152], ["Ga", 0.6667, 0.8333, 0.1152], ["Ga", 0.5, 0.0, 0.1152], ["Ga", 0.6667, 0.3333, 0.1152], ["Ga", 0.8333, 0.6667, 0.1152], ["Ga", 0.8333, 0.1667, 0.1152], ["N", 0.1667, 0.6667, 0.1294], ["N", 0.3333, 1.0, 0.1294], ["N", 0.1667, 0.1667, 0.1294], ["N", 0.3333, 0.5, 0.1294], ["N", 0.5, 0.8333, 0.1294], ["N", 0.5, 0.3333, 0.1294], ["N", 0.6667, 0.6667, 0.1294], ["N", 0.8333, 1.0, 0.1294], ["N", 0.6667, 0.1667, 0.1294], ["N", 0.8333, 0.5, 0.1294], ["N", 0.0, 0.8333, 0.1294], ["N", 1.0, 0.3333, 0.1294], ["Ga", 0.1667, 0.6667, 0.1728], ["Ga", 0.3333, 1.0, 0.1728], ["Ga", 0.1667, 0.1667, 0.1728], ["Ga", 0.3333, 0.5, 0.1728], ["Ga", 0.5, 0.8333, 0.1728], ["Ga", 0.5, 0.3333, 0.1728], ["Ga", 0.6667, 0.6667, 0.1728], ["Ga", 0.8333, 1.0, 0.1728], ["Ga", 0.6667, 0.1667, 0.1728], ["Ga", 0.8333, 0.5, 0.1728], ["Ga", 0.0, 0.8333, 0.1728], ["Ga", 1.0, 0.3333, 0.1728], ["N", 0.0, 0.5, 0.187], ["N", 0.1667, 0.8333, 0.187], ["N", 0.0, 0.0, 0.187], ["N", 0.1667, 0.3333, 0.187], ["N", 0.3333, 0.6667, 0.187], ["N", 0.3333, 0.1667, 0.187], ["N", 0.5, 0.5, 0.187], ["N", 0.6667, 0.8333, 0.187], ["N", 0.5, 0.0, 0.187], ["N", 0.6667, 0.3333, 0.187], ["N", 0.8333, 0.6667, 0.187], ["N", 0.8333, 0.1667, 0.187], ["Ga", 0.0, 0.5, 0.2304], ["Ga", 0.1667, 0.8333, 0.2304], ["Ga", 0.0, 0.0, 0.2304], ["Ga", 0.1667, 0.3333, 0.2304], ["Ga", 0.3333, 0.6667, 0.2304], ["Ga", 0.3333, 0.1667, 0.2304], ["Ga", 0.5, 0.5, 0.2304], ["Ga", 0.6667, 0.8333, 0.2304], ["Ga", 0.5, 0.0, 0.2304], ["Ga", 0.6667, 0.3333, 0.2304], ["Ga", 0.8333, 0.6667, 0.2304], ["Ga", 0.8333, 0.1667, 0.2304], ["N", 0.1667, 0.6667, 0.2446], ["N", 0.3333, 1.0, 0.2446], ["N", 0.1667, 0.1667, 0.2446], ["N", 0.3333, 0.5, 0.2446], ["N", 0.5, 0.8333, 0.2446], ["N", 0.5, 0.3333, 0.2446], ["N", 0.6667, 0.6667, 0.2446], ["N", 0.8333, 1.0, 0.2446], ["N", 0.6667, 0.1667, 0.2446], ["N", 0.8333, 0.5, 0.2446], ["N", 0.0, 0.8333, 0.2446], ["N", 1.0, 0.3333, 0.2446], ["H", 0.3333, 1.0, 0.2673], ["H", 0.1667, 0.1667, 0.2673], ["H", 0.3333, 0.5, 0.2673], ["H", 0.5, 0.8333, 0.2673], ["H", 0.6667, 0.6667, 0.2673], ["H", 0.6667, 0.1667, 0.2673], ["H", 0.8333, 0.5, 0.2673], ["H", 0.0, 0.8333, 0.2673], ["H", 1.0, 0.3333, 0.2673], ["O", 0.0103, 0.6652, 0.7636], ["O", 0.7321, 0.1721, 0.716], ["O", 0.7279, 0.0097, 0.7612], ["O", 0.0956, 0.7568, 0.8656], ["Be", 0.9183, 0.5754, 0.9465], ["O", 0.607, 0.6476, 0.7067], ["Hf", 0.5543, 0.127, 0.6947], ["O", 0.997, 0.5105, 0.9618], ["O", 0.2281, 0.0675, 0.869], ["O", 0.8301, 0.6733, 0.6624], ["Be", 0.5766, 0.0242, 0.8945], ["Hf", 0.2076, 0.4046, 0.7402], ["O", 0.1595, 0.6662, 0.9149], ["O", 0.4498, 0.4661, 0.6644], ["Be", 0.143, 0.0944, 0.7788], ["Hf", 0.9791, 0.671, 0.6897], ["Be", 0.9374, 0.6408, 0.8699], ["O", 0.7764, 0.8237, 0.7939], ["Be", 0.2853, 0.3995, 0.8889], ["O", 0.9327, 0.7955, 0.7136], ["O", 0.316, 0.2947, 0.9085], ["O", 0.8691, 0.1531, 0.962], ["Be", 0.7177, 0.0135, 0.7261], ["O", 0.7903, 0.3725, 0.7613], ["O", 0.5961, 0.0689, 0.8604], ["Be", 0.233, 0.0099, 0.6835], ["O", 0.9733, 0.7838, 0.8096], ["Be", 0.8614, 0.0103, 0.9503], ["O", 0.8581, 0.5318, 0.915], ["O", 0.1498, 0.4012, 0.822], ["O", 0.6076, 0.3366, 0.9043], ["O", 0.3357, 0.7443, 0.8681], ["Be", 0.198, 0.7262, 0.8835], ["O", 0.8383, 0.4813, 0.7105], ["O", 0.3084, 0.7715, 0.7572], ["O", 0.8736, 0.0557, 0.9131], ["O", 0.7786, 0.0525, 0.8168], ["Hf", 0.4753, 0.6859, 0.8881], ["O", 0.6301, 0.7546, 0.8564], ["O", 0.8832, 0.1918, 0.662], ["O", 0.5605, 0.8799, 0.9087], ["Be", 0.0263, 0.8807, 0.9441], ["Hf", 0.8147, 0.8593, 0.893], ["O", 0.0972, 0.0797, 0.8139], ["O", 0.1408, 0.6789, 0.714], ["Be", 0.5844, 0.9186, 0.9428], ["O", 0.9671, 0.8558, 0.9126], ["O", 0.139, 0.0602, 0.7088], ["O", 0.3528, 0.1843, 0.9574], ["O", 0.3318, 0.1646, 0.6658], ["Be", 0.4607, 0.5311, 0.6975], ["Hf", 0.0073, 0.1335, 0.6865], ["Be", 0.0542, 0.4239, 0.7965], ["O", 0.7466, 0.2674, 0.8217], ["O", 0.37, 0.7214, 0.8108], ["O", 0.1324, 0.8273, 0.9581], ["O", 0.6904, 0.8861, 0.9588], ["Be", 0.7546, 0.9522, 0.7896], ["Hf", 0.4265, 0.0991, 0.8569], ["O", 0.3763, 0.7395, 0.6638], ["O", 0.9558, 0.9721, 0.6601], ["O", 0.3389, 0.3525, 0.711], ["O", 0.529, 0.522, 0.814], ["Hf", 0.9985, 0.1832, 0.8298], ["Be", 0.3466, 0.7994, 0.8369], ["Be", 0.829, 0.435, 0.8265], ["Be", 0.7373, 0.1406, 0.8418], ["Be", 0.5735, 0.4083, 0.8214], ["O", 0.6553, 0.8444, 0.6597], ["O", 0.3268, 0.9291, 0.8272], ["O", 0.2828, 0.0708, 0.7707], ["Be", 0.131, 0.6544, 0.7488], ["O", 0.9291, 0.982, 0.8578], ["O", 0.528, 0.0086, 0.6587], ["O", 0.0317, 0.3096, 0.7125], ["O", 0.0171, 0.9633, 0.762], ["O", 0.2104, 0.2414, 0.7596], ["Be", 0.2149, 0.1834, 0.8863], ["O", 0.8559, 0.724, 0.8629], ["O", 0.6568, 0.3378, 0.9598], ["O", 0.1734, 0.2842, 0.6623], ["O", 0.9944, 0.5133, 0.6634], ["O", 0.5447, 0.9169, 0.7077], ["O", 0.2815, 0.6746, 0.9609], ["Be", 0.7152, 0.3834, 0.7328], ["Be", 0.9712, 0.2063, 0.89], ["Be", 0.5449, 0.8826, 0.6704], ["O", 0.9736, 0.9679, 0.9619], ["O", 0.8321, 0.9852, 0.71], ["O", 0.1216, 0.2477, 0.8755], ["Be", 0.0218, 0.9368, 0.7293], ["O", 0.3489, 0.0228, 0.7098], ["Hf", 0.8814, 0.3394, 0.6897], ["O", 0.3385, 0.5736, 0.7136], ["Hf", 0.3366, 0.1883, 0.7316], ["O", 0.8772, 0.2133, 0.8634], ["O", 0.3402, 0.5393, 0.7736], ["Be", 0.2027, 0.7458, 0.9445], ["O", 0.6953, 0.1569, 0.9162], ["O", 0.966, 0.3276, 0.914], ["O", 0.1507, 0.855, 0.6667], ["O", 0.7344, 0.5063, 0.8192], ["O", 0.0938, 0.4958, 0.7606], ["O", 0.823, 0.6315, 0.9604], ["O", 0.688, 0.2903, 0.6663], ["Hf", 0.7544, 0.1926, 0.7814], ["Hf", 0.353, 0.5284, 0.8202], ["Hf", 0.5108, 0.1671, 0.936], ["O", 0.3806, 0.4993, 0.8626], ["Be", 0.839, 0.1736, 0.9295], ["O", 0.4331, 0.0431, 0.9004], ["Be", 0.9875, 0.6593, 0.7968], ["O", 0.5126, 0.0008, 0.9585], ["O", 0.5408, 0.0785, 0.7794], ["O", 0.5519, 0.2789, 0.7257], ["Be", 0.3436, 0.6777, 0.777], ["Hf", 0.3542, 0.9497, 0.7822], ["O", 0.6421, 0.6646, 0.9096], ["O", 0.3066, 0.5274, 0.9101], ["Hf", 0.0592, 0.9133, 0.8473], ["O", 0.97, 0.5114, 0.8054], ["Be", 0.9272, 0.8578, 0.7847], ["Be", 0.325, 0.3161, 0.6742], ["Hf", 0.1479, 0.4866, 0.9365], ["Hf", 0.7689, 0.7947, 0.6885], ["Hf", 0.8042, 0.3526, 0.8934], ["Be", 0.9422, 0.4964, 0.768], ["O", 0.8797, 0.4846, 0.8602], ["O", 0.2025, 0.3551, 0.9584], ["O", 0.4863, 0.2695, 0.8364], ["O", 0.4872, 0.4635, 0.9566], ["Be", 0.3314, 0.3211, 0.9436], ["Hf", 0.6584, 0.5104, 0.9313], ["Hf", 0.3426, 0.7476, 0.7063], ["Hf", 0.7235, 0.6836, 0.827], ["O", 0.9631, 0.2614, 0.7898]]}, "structure_after_r2scan": {"lattice_angstrom": [[9.567, 5.524, 0.0], [-9.567, 5.524, 0.0], [0.0, 0.0, 45.081]], "sites_fractional": [["Ga", 0.0025, 0.5022, 0.622], ["Ga", 0.1661, 0.8374, 0.6249], ["Ga", 0.9969, 0.995, 0.6203], ["Ga", 0.1681, 0.3294, 0.6226], ["Ga", 0.3384, 0.6743, 0.6237], ["Ga", 0.3334, 0.1651, 0.6236], ["Ga", 0.4969, 0.4982, 0.6249], ["Ga", 0.6674, 0.8353, 0.6192], ["Ga", 0.5034, 0.0023, 0.6185], ["Ga", 0.6699, 0.3279, 0.6255], ["Ga", 0.8313, 0.6649, 0.6214], ["Ga", 0.8377, 0.1667, 0.6215], ["N", 0.1695, 0.6717, 0.6099], ["N", 0.3325, 0.9996, 0.6086], ["N", 0.1673, 0.1627, 0.6075], ["N", 0.3322, 0.5027, 0.6095], ["N", 0.5, 0.8335, 0.6061], ["N", 0.5037, 0.3326, 0.6103], ["N", 0.663, 0.6631, 0.6085], ["N", 0.834, 0.0014, 0.6063], ["N", 0.673, 0.1694, 0.6072], ["N", 0.8315, 0.4967, 0.609], ["N", 0.9997, 0.8296, 0.6075], ["N", 0.0051, 0.3366, 0.6083], ["Ga", 0.1677, 0.6681, 0.5657], ["Ga", 0.332, 0.9999, 0.5651], ["Ga", 0.1671, 0.1663, 0.5647], ["Ga", 0.3333, 0.5008, 0.5657], ["Ga", 0.4994, 0.8327, 0.5638], ["Ga", 0.5011, 0.3333, 0.5662], ["Ga", 0.6656, 0.6652, 0.565], ["Ga", 0.8336, 0.0008, 0.5639], ["Ga", 0.6684, 0.1682, 0.5645], ["Ga", 0.8323, 0.4987, 0.5654], ["Ga", 0.0005, 0.8328, 0.5647], ["Ga", 0.0013, 0.334, 0.565], ["N", 0.0, 0.5, 0.5506], ["N", 0.1667, 0.8333, 0.5506], ["N", 0.0, 0.0, 0.5506], ["N", 0.1667, 0.3333, 0.5506], ["N", 0.3333, 0.6667, 0.5506], ["N", 0.3333, 0.1667, 0.5506], ["N", 0.5, 0.5, 0.5506], ["N", 0.6667, 0.8333, 0.5506], ["N", 0.5, 0.0, 0.5506], ["N", 0.6667, 0.3333, 0.5506], ["N", 0.8333, 0.6667, 0.5506], ["N", 0.8333, 0.1667, 0.5506], ["Ga", 0.0, 0.5, 0.5072], ["Ga", 0.1667, 0.8333, 0.5072], ["Ga", 0.0, 0.0, 0.5072], ["Ga", 0.1667, 0.3333, 0.5072], ["Ga", 0.3333, 0.6667, 0.5072], ["Ga", 0.3333, 0.1667, 0.5072], ["Ga", 0.5, 0.5, 0.5072], ["Ga", 0.6667, 0.8333, 0.5072], ["Ga", 0.5, 0.0, 0.5072], ["Ga", 0.6667, 0.3333, 0.5072], ["Ga", 0.8333, 0.6667, 0.5072], ["Ga", 0.8333, 0.1667, 0.5072], ["N", 0.1667, 0.6667, 0.493], ["N", 0.3333, 1.0, 0.493], ["N", 0.1667, 0.1667, 0.493], ["N", 0.3333, 0.5, 0.493], ["N", 0.5, 0.8333, 0.493], ["N", 0.5, 0.3333, 0.493], ["N", 0.6667, 0.6667, 0.493], ["N", 0.8333, 1.0, 0.493], ["N", 0.6667, 0.1667, 0.493], ["N", 0.8333, 0.5, 0.493], ["N", 0.0, 0.8333, 0.493], ["N", 1.0, 0.3333, 0.493], ["Ga", 0.1667, 0.6667, 0.4495], ["Ga", 0.3333, 1.0, 0.4495], ["Ga", 0.1667, 0.1667, 0.4495], ["Ga", 0.3333, 0.5, 0.4495], ["Ga", 0.5, 0.8333, 0.4495], ["Ga", 0.5, 0.3333, 0.4495], ["Ga", 0.6667, 0.6667, 0.4495], ["Ga", 0.8333, 1.0, 0.4495], ["Ga", 0.6667, 0.1667, 0.4495], ["Ga", 0.8333, 0.5, 0.4495], ["Ga", 0.0, 0.8333, 0.4495], ["Ga", 1.0, 0.3333, 0.4495], ["N", 0.0, 0.5, 0.4354], ["N", 0.1667, 0.8333, 0.4354], ["N", 0.0, 0.0, 0.4354], ["N", 0.1667, 0.3333, 0.4354], ["N", 0.3333, 0.6667, 0.4354], ["N", 0.3333, 0.1667, 0.4354], ["N", 0.5, 0.5, 0.4354], ["N", 0.6667, 0.8333, 0.4354], ["N", 0.5, 0.0, 0.4354], ["N", 0.6667, 0.3333, 0.4354], ["N", 0.8333, 0.6667, 0.4354], ["N", 0.8333, 0.1667, 0.4354], ["Ga", 0.0, 0.5, 0.3919], ["Ga", 0.1667, 0.8333, 0.3919], ["Ga", 0.0, 0.0, 0.3919], ["Ga", 0.1667, 0.3333, 0.3919], ["Ga", 0.3333, 0.6667, 0.3919], ["Ga", 0.3333, 0.1667, 0.3919], ["Ga", 0.5, 0.5, 0.3919], ["Ga", 0.6667, 0.8333, 0.3919], ["Ga", 0.5, 0.0, 0.3919], ["Ga", 0.6667, 0.3333, 0.3919], ["Ga", 0.8333, 0.6667, 0.3919], ["Ga", 0.8333, 0.1667, 0.3919], ["N", 0.1667, 0.6667, 0.3777], ["N", 0.3333, 1.0, 0.3777], ["N", 0.1667, 0.1667, 0.3777], ["N", 0.3333, 0.5, 0.3777], ["N", 0.5, 0.8333, 0.3777], ["N", 0.5, 0.3333, 0.3777], ["N", 0.6667, 0.6667, 0.3777], ["N", 0.8333, 1.0, 0.3777], ["N", 0.6667, 0.1667, 0.3777], ["N", 0.8333, 0.5, 0.3777], ["N", 0.0, 0.8333, 0.3777], ["N", 1.0, 0.3333, 0.3777], ["H", 0.3333, 1.0, 0.3551], ["H", 0.1667, 0.1667, 0.3551], ["H", 0.3333, 0.5, 0.3551], ["H", 0.5, 0.8333, 0.3551], ["H", 0.6667, 0.6667, 0.3551], ["H", 0.6667, 0.1667, 0.3551], ["H", 0.8333, 0.5, 0.3551], ["H", 0.0, 0.8333, 0.3551], ["H", 1.0, 0.3333, 0.3551], ["Ga", 0.9983, 0.5014, 0.0028], ["Ga", 0.1612, 0.8334, 0.9998], ["Ga", 0.9979, 0.9979, 0.0017], ["Ga", 0.1684, 0.3328, 0.9992], ["Ga", 0.3271, 0.6683, 0.0003], ["Ga", 0.3349, 0.168, 0.9989], ["Ga", 0.4963, 0.4966, 0.998], ["Ga", 0.6697, 0.8388, 0.9988], ["Ga", 0.5014, 0.9987, 0.0], ["Ga", 0.6657, 0.3346, 0.0006], ["Ga", 0.8303, 0.664, 0.0009], ["Ga", 0.8365, 0.1671, 0.0007], ["N", 0.1636, 0.6703, 0.0156], ["N", 0.3329, 0.9996, 0.0129], ["N", 0.1678, 0.1663, 0.0135], ["N", 0.3341, 0.503, 0.0133], ["N", 0.4991, 0.8318, 0.0135], ["N", 0.4983, 0.3338, 0.0146], ["N", 0.663, 0.6667, 0.0123], ["N", 0.8333, 0.0001, 0.0158], ["N", 0.6679, 0.1672, 0.0138], ["N", 0.8304, 0.4985, 0.0155], ["N", 0.9963, 0.8302, 0.015], ["N", 0.0036, 0.3354, 0.0143], ["Ga", 0.1666, 0.6677, 0.0582], ["Ga", 0.3332, 0.0001, 0.057], ["Ga", 0.1672, 0.167, 0.0572], ["Ga", 0.3339, 0.5006, 0.0569], ["Ga", 0.5002, 0.833, 0.0572], ["Ga", 0.4997, 0.3336, 0.0574], ["Ga", 0.6656, 0.6666, 0.0567], ["Ga", 0.833, 0.9997, 0.0581], ["Ga", 0.6671, 0.1669, 0.0573], ["Ga", 0.8327, 0.4997, 0.0582], ["Ga", 0.9997, 0.8326, 0.0579], ["Ga", 0.0009, 0.3333, 0.0576], ["N", 0.0, 0.5, 0.0718], ["N", 0.1667, 0.8333, 0.0718], ["N", 0.0, 0.0, 0.0718], ["N", 0.1667, 0.3333, 0.0718], ["N", 0.3333, 0.6667, 0.0718], ["N", 0.3333, 0.1667, 0.0718], ["N", 0.5, 0.5, 0.0718], ["N", 0.6667, 0.8333, 0.0718], ["N", 0.5, 0.0, 0.0718], ["N", 0.6667, 0.3333, 0.0718], ["N", 0.8333, 0.6667, 0.0718], ["N", 0.8333, 0.1667, 0.0718], ["Ga", 0.0, 0.5, 0.1152], ["Ga", 0.1667, 0.8333, 0.1152], ["Ga", 0.0, 0.0, 0.1152], ["Ga", 0.1667, 0.3333, 0.1152], ["Ga", 0.3333, 0.6667, 0.1152], ["Ga", 0.3333, 0.1667, 0.1152], ["Ga", 0.5, 0.5, 0.1152], ["Ga", 0.6667, 0.8333, 0.1152], ["Ga", 0.5, 0.0, 0.1152], ["Ga", 0.6667, 0.3333, 0.1152], ["Ga", 0.8333, 0.6667, 0.1152], ["Ga", 0.8333, 0.1667, 0.1152], ["N", 0.1667, 0.6667, 0.1294], ["N", 0.3333, 1.0, 0.1294], ["N", 0.1667, 0.1667, 0.1294], ["N", 0.3333, 0.5, 0.1294], ["N", 0.5, 0.8333, 0.1294], ["N", 0.5, 0.3333, 0.1294], ["N", 0.6667, 0.6667, 0.1294], ["N", 0.8333, 1.0, 0.1294], ["N", 0.6667, 0.1667, 0.1294], ["N", 0.8333, 0.5, 0.1294], ["N", 0.0, 0.8333, 0.1294], ["N", 1.0, 0.3333, 0.1294], ["Ga", 0.1667, 0.6667, 0.1728], ["Ga", 0.3333, 1.0, 0.1728], ["Ga", 0.1667, 0.1667, 0.1728], ["Ga", 0.3333, 0.5, 0.1728], ["Ga", 0.5, 0.8333, 0.1728], ["Ga", 0.5, 0.3333, 0.1728], ["Ga", 0.6667, 0.6667, 0.1728], ["Ga", 0.8333, 1.0, 0.1728], ["Ga", 0.6667, 0.1667, 0.1728], ["Ga", 0.8333, 0.5, 0.1728], ["Ga", 0.0, 0.8333, 0.1728], ["Ga", 1.0, 0.3333, 0.1728], ["N", 0.0, 0.5, 0.187], ["N", 0.1667, 0.8333, 0.187], ["N", 0.0, 0.0, 0.187], ["N", 0.1667, 0.3333, 0.187], ["N", 0.3333, 0.6667, 0.187], ["N", 0.3333, 0.1667, 0.187], ["N", 0.5, 0.5, 0.187], ["N", 0.6667, 0.8333, 0.187], ["N", 0.5, 0.0, 0.187], ["N", 0.6667, 0.3333, 0.187], ["N", 0.8333, 0.6667, 0.187], ["N", 0.8333, 0.1667, 0.187], ["Ga", 0.0, 0.5, 0.2304], ["Ga", 0.1667, 0.8333, 0.2304], ["Ga", 0.0, 0.0, 0.2304], ["Ga", 0.1667, 0.3333, 0.2304], ["Ga", 0.3333, 0.6667, 0.2304], ["Ga", 0.3333, 0.1667, 0.2304], ["Ga", 0.5, 0.5, 0.2304], ["Ga", 0.6667, 0.8333, 0.2304], ["Ga", 0.5, 0.0, 0.2304], ["Ga", 0.6667, 0.3333, 0.2304], ["Ga", 0.8333, 0.6667, 0.2304], ["Ga", 0.8333, 0.1667, 0.2304], ["N", 0.1667, 0.6667, 0.2446], ["N", 0.3333, 1.0, 0.2446], ["N", 0.1667, 0.1667, 0.2446], ["N", 0.3333, 0.5, 0.2446], ["N", 0.5, 0.8333, 0.2446], ["N", 0.5, 0.3333, 0.2446], ["N", 0.6667, 0.6667, 0.2446], ["N", 0.8333, 1.0, 0.2446], ["N", 0.6667, 0.1667, 0.2446], ["N", 0.8333, 0.5, 0.2446], ["N", 0.0, 0.8333, 0.2446], ["N", 1.0, 0.3333, 0.2446], ["H", 0.3333, 1.0, 0.2673], ["H", 0.1667, 0.1667, 0.2673], ["H", 0.3333, 0.5, 0.2673], ["H", 0.5, 0.8333, 0.2673], ["H", 0.6667, 0.6667, 0.2673], ["H", 0.6667, 0.1667, 0.2673], ["H", 0.8333, 0.5, 0.2673], ["H", 0.0, 0.8333, 0.2673], ["H", 1.0, 0.3333, 0.2673], ["O", 0.0103, 0.6623, 0.7633], ["O", 0.7331, 0.1702, 0.7161], ["O", 0.7269, 0.0055, 0.7609], ["O", 0.0949, 0.7534, 0.865], ["Be", 0.9147, 0.5701, 0.9465], ["O", 0.6061, 0.6437, 0.7067], ["Hf", 0.5554, 0.1248, 0.6945], ["O", 0.9973, 0.5096, 0.9618], ["O", 0.2285, 0.0667, 0.8689], ["O", 0.8296, 0.6723, 0.6624], ["Be", 0.576, 0.0225, 0.8944], ["Hf", 0.2084, 0.4018, 0.7404], ["O", 0.1584, 0.6641, 0.9147], ["O", 0.4493, 0.4627, 0.6642], ["Be", 0.1441, 0.0914, 0.7785], ["Hf", 0.9786, 0.669, 0.6899], ["Be", 0.9366, 0.6381, 0.8688], ["O", 0.7764, 0.8211, 0.7938], ["Be", 0.2839, 0.3969, 0.8886], ["O", 0.9322, 0.7937, 0.7135], ["O", 0.3156, 0.2931, 0.9085], ["O", 0.8693, 0.1526, 0.9617], ["Be", 0.7176, 0.0111, 0.7259], ["O", 0.7914, 0.3702, 0.7611], ["O", 0.5978, 0.0694, 0.8604], ["Be", 0.2325, 0.0077, 0.6833], ["O", 0.975, 0.7822, 0.8094], ["Be", 0.8617, 0.0097, 0.9502], ["O", 0.8558, 0.525, 0.9152], ["O", 0.1508, 0.3987, 0.8215], ["O", 0.606, 0.3333, 0.9039], ["O", 0.3349, 0.7422, 0.8679], ["Be", 0.1969, 0.7236, 0.8832], ["O", 0.8385, 0.479, 0.7105], ["O", 0.3092, 0.7683, 0.7568], ["O", 0.8737, 0.0544, 0.9129], ["O", 0.7784, 0.0501, 0.8164], ["Hf", 0.4745, 0.6831, 0.8879], ["O", 0.625, 0.7482, 0.8556], ["O", 0.8839, 0.191, 0.6619], ["O", 0.561, 0.8786, 0.9085], ["Be", 0.0272, 0.8804, 0.9437], ["Hf", 0.8145, 0.8577, 0.893], ["O", 0.0973, 0.0769, 0.8136], ["O", 0.1418, 0.6783, 0.7136], ["Be", 0.5851, 0.918, 0.9425], ["O", 0.9668, 0.854, 0.9122], ["O", 0.1389, 0.057, 0.7086], ["O", 0.3531, 0.1837, 0.9574], ["O", 0.3293, 0.1618, 0.6653], ["Be", 0.4599, 0.5265, 0.6972], ["Hf", 0.0083, 0.1314, 0.6867], ["Be", 0.0543, 0.4212, 0.7963], ["O", 0.7477, 0.2647, 0.8213], ["O", 0.3679, 0.7205, 0.8106], ["O", 0.133, 0.8272, 0.9579], ["O", 0.691, 0.8856, 0.9586], ["Be", 0.7532, 0.9482, 0.7894], ["Hf", 0.4269, 0.0978, 0.8568], ["O", 0.3765, 0.7369, 0.6637], ["O", 0.9557, 0.9715, 0.6599], ["O", 0.3385, 0.3479, 0.7106], ["O", 0.5272, 0.5173, 0.8138], ["Hf", 0.999, 0.1811, 0.8294], ["Be", 0.3446, 0.7978, 0.8368], ["Be", 0.829, 0.4315, 0.826], ["Be", 0.7379, 0.1389, 0.8415], ["Be", 0.5745, 0.4065, 0.8209], ["O", 0.6549, 0.8421, 0.6597], ["O", 0.3272, 0.9283, 0.8273], ["O", 0.2808, 0.0629, 0.7701], ["Be", 0.1316, 0.6526, 0.7484], ["O", 0.9273, 0.9777, 0.8575], ["O", 0.5275, 0.0057, 0.6585], ["O", 0.0329, 0.3078, 0.7125], ["O", 0.0161, 0.9619, 0.7619], ["O", 0.2138, 0.2393, 0.7597], ["Be", 0.2144, 0.181, 0.8864], ["O", 0.8536, 0.7198, 0.8626], ["O", 0.6555, 0.3359, 0.9597], ["O", 0.1729, 0.2829, 0.6622], ["O", 0.9934, 0.5115, 0.6632], ["O", 0.5447, 0.9134, 0.7074], ["O", 0.2812, 0.6726, 0.9608], ["Be", 0.7157, 0.3808, 0.7329], ["Be", 0.9719, 0.2058, 0.8896], ["Be", 0.5428, 0.8789, 0.6703], ["O", 0.9743, 0.9677, 0.9615], ["O", 0.8322, 0.9839, 0.7098], ["O", 0.1217, 0.2458, 0.8753], ["Be", 0.0217, 0.9348, 0.7293], ["O", 0.3494, 0.0213, 0.709], ["Hf", 0.8833, 0.3378, 0.6898], ["O", 0.3376, 0.5688, 0.7133], ["Hf", 0.3378, 0.1851, 0.7317], ["O", 0.8779, 0.2113, 0.8629], ["O", 0.3419, 0.5384, 0.7735], ["Be", 0.2015, 0.7435, 0.9443], ["O", 0.6953, 0.1548, 0.9162], ["O", 0.9658, 0.3252, 0.9136], ["O", 0.1496, 0.8533, 0.6664], ["O", 0.7353, 0.5039, 0.8185], ["O", 0.095, 0.4942, 0.7603], ["O", 0.8224, 0.6296, 0.9601], ["O", 0.6874, 0.2877, 0.6661], ["Hf", 0.7544, 0.189, 0.781], ["Hf", 0.3535, 0.5281, 0.8201], ["Hf", 0.5098, 0.1645, 0.9359], ["O", 0.3792, 0.4957, 0.8625], ["Be", 0.8397, 0.173, 0.9292], ["O", 0.4333, 0.0409, 0.9004], ["Be", 0.987, 0.6568, 0.7965], ["O", 0.5126, 0.9993, 0.9584], ["O", 0.5398, 0.0739, 0.779], ["O", 0.5532, 0.2764, 0.7257], ["Be", 0.3435, 0.6758, 0.777], ["Hf", 0.3537, 0.9448, 0.7823], ["O", 0.6414, 0.6618, 0.9092], ["O", 0.3034, 0.5246, 0.9095], ["Hf", 0.0596, 0.9117, 0.8473], ["O", 0.9711, 0.509, 0.8052], ["Be", 0.928, 0.8569, 0.7849], ["Be", 0.3242, 0.3127, 0.674], ["Hf", 0.1472, 0.4841, 0.9363], ["Hf", 0.7674, 0.7921, 0.6887], ["Hf", 0.8026, 0.3486, 0.8927], ["Be", 0.943, 0.494, 0.7678], ["O", 0.879, 0.4818, 0.8598], ["O", 0.2027, 0.354, 0.9583], ["O", 0.4878, 0.266, 0.8354], ["O", 0.4876, 0.4633, 0.9565], ["Be", 0.3315, 0.3199, 0.9435], ["Hf", 0.6577, 0.5074, 0.9309], ["Hf", 0.3434, 0.7438, 0.7065], ["Hf", 0.722, 0.6798, 0.8267], ["O", 0.9643, 0.2591, 0.7891]]}, "definitions": "The barrier for holes is the channel's valence edge less the insulator's, and that for electrons is the insulator's conduction edge less the channel's. By our own rule, the glass's valence edge passes over one filled level for every 20 anions, which in oxides usually puts it 0.2 to 0.7 eV under the highest, and with nitrogen can put it further. Its conduction edge passes over up to as many empty levels that are spread over fewer than ten atoms.", "run_times": ["r²SCAN and HSE06 on the channel's crystal (4 atoms): 11 s on 16 vCPUs (Intel Xeon).", "melt, quench and vibrations of the glass with PET-MAD, 6 runs (120 atoms): 1,316 to 4,186 s each on 4 vCPUs (AMD EPYC, Intel Xeon).", "r²SCAN relaxation of the glass in the DFT code, 6 runs (120 atoms): 196 to 1,055 s each on 16 vCPUs (AMD EPYC, Intel Xeon).", "levels of the glass in the DFT code, once with HSE06 and twice with dielectric-dependent PBE0, 6 runs (120 atoms): 458 to 954 s each on 16 vCPUs (AMD EPYC, Intel Xeon).", "melt and quench of the insulator on the channel with PET-MAD, 10 runs (304 atoms): 1,325 to 2,072 s each on 16 vCPUs (AMD EPYC, Intel Xeon).", "r²SCAN relaxation of the stack in the DFT code, 10 runs (394 atoms): 424 to 914 s each on 16 vCPUs (AMD EPYC, Intel Xeon)."]}